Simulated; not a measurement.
{"formula": "RbHf2Br9", "space_group": "P2/c", "property": "electric field gradients and quadrupole couplings", "method": {"name": "r²SCAN+rVV10", "program": "dft", "known_error": "In our tests on 74 crystals, 83 quadrupole couplings of various elements lay typically 10% from the measured ones, and within 25% four times in five, though small ones can be far off."}, "notes": ["The gradients are for atoms at rest. Vzz is the tensor's principal value of largest size. A coupling is the size of eQVzz/h, for the isotope's tabulated quadrupole moment Q (Stone, IAEA, INDC(NDS)-0833, 2021). A site's number counts its element's sites in the structure's order.", "Spin–orbit coupling is left out, which can move the gradients at and beside Hf. In our tests it moved some heavy elements' by next to nothing, and Bi's in Bi₂Se₃ by over half.", "The remaining notes are on the crystal's structure and ground state.", "The gap of a halide in r²SCAN+rVV10 is typically 25 to 35% too narrow, by our tests."], "values": {"sites": {"Rb": {"Vzz_1e21_V_per_m2": 0.82, "asymmetry": 0.28, "isotope": "87Rb", "quadrupole_coupling_size_MHz": 2.66, "highest_NQR_line_MHz": 1.35}, "Hf": {"Vzz_1e21_V_per_m2": 4.16, "asymmetry": 0.57, "isotope": "177Hf", "quadrupole_coupling_size_MHz": 339, "highest_NQR_line_MHz": 70.1}, "Br1": {"Vzz_1e21_V_per_m2": -20.1, "asymmetry": 0.2, "Vzz_axis": "at 90° to its shortest bond (to Hf)", "isotope": "79Br", "quadrupole_coupling_size_MHz": 150, "highest_NQR_line_MHz": 75.6}, "Br2": {"Vzz_1e21_V_per_m2": 13.5, "asymmetry": 0.34, "Vzz_axis": "towards a neighbouring Hf", "isotope": "79Br", "quadrupole_coupling_size_MHz": 101, "highest_NQR_line_MHz": 51.2}, "Br3": {"Vzz_1e21_V_per_m2": 12.2, "asymmetry": 0.35, "Vzz_axis": "towards a neighbouring Hf", "isotope": "79Br", "quadrupole_coupling_size_MHz": 91.1, "highest_NQR_line_MHz": 46.4}, "Br4": {"Vzz_1e21_V_per_m2": 11.7, "asymmetry": 0.28, "Vzz_axis": "towards a neighbouring Hf", "isotope": "79Br", "quadrupole_coupling_size_MHz": 87.0, "highest_NQR_line_MHz": 44.1}, "Br5": {"Vzz_1e21_V_per_m2": -20.9, "asymmetry": 0.23, "Vzz_axis": "at 90° to its shortest bond (to Hf)", "isotope": "79Br", "quadrupole_coupling_size_MHz": 156, "highest_NQR_line_MHz": 78.6}}}, "structure": {"cell": {"a": 9.884, "b": 6.639, "c": 12.816, "beta": 112.66}, "sites": [["Rb", "2e", 0, 0.0885, 0.25], ["Hf", "4g", 0.3222, 0.2433, 0.6315], ["Br", "2f", 0.5, 0.4535, 0.25], ["Br", "4g", 0.1034, 0.3977, 0.6552], ["Br", "4g", 0.2001, 0.0884, 0.0548], ["Br", "4g", 0.2904, 0.4007, 0.4469], ["Br", "4g", 0.4124, 0.0873, 0.8464]], "relaxed_in": "r²SCAN+rVV10", "starting_structure": "a calculated one from the Materials Project"}, "ground_state": {"method": "r²SCAN+rVV10", "program": "dft", "energy_above_hull_meV_per_atom": 3, "magnetic_order": "none"}, "notes_on_the_results": {"notes": ["By Löwdin's projections, Br1's p orbital along the axis of Vzz holds 1.87 electrons, and the two across it 1.72 each on average; Br2's p orbital along the axis of Vzz holds 1.70 electrons, and the two across it 1.83 each on average; Br5's p orbital along the axis of Vzz holds 1.89 electrons, and the two across it 1.73 each on average. These counts move charge from anions to cations, so they compare only between sites with like neighbours, and to about 0.03 electron. In our tests an imbalance of under 0.2 electron followed the gradient poorly."]}, "run_times": {"this_property": ["r²SCAN+rVV10 single point with electric field gradients (24 atoms, 48 k-points): 21 s on 16 vCPUs (AMD EPYC).", "r²SCAN+rVV10 single point (24 atoms, 48 k-points): 31 s on 16 vCPUs (AMD EPYC).", "Together these used 14 vCPU-minutes."]}}